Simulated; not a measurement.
{"formula": "NaLi2RhH6", "space_group": "P-3m1", "property": "effective masses", "method": {"name": "r²SCAN without spin–orbit coupling or phonons, as the bare bands' conductivity masses, averaged over each edge's carriers at 300 K", "program": "The DFT code and BoltzTraP2 26.3.1"}, "notes": ["A carrier's mass is the harmonic mean over directions.", "The distance to the next band is the least at one k-point, among the states within 0.1 eV of the edge.", "Spin–orbit coupling splits a degenerate valence top, and can make the holes' density-of-states mass lighter.", "The remaining notes are on the crystal's structure and ground state.", "The gap in r²SCAN is typically 20 to 30% too narrow, by our tests."], "caution": "Some of these results are doubtful; see the notes after them.", "values": {"electron_mass_mₑ": 0.56, "electron_masses_by_direction_mₑ": {"in the ab plane": 0.51, "along c": 0.7}, "electron_density_of_states_mass_mₑ": 1.2, "effective_density_of_conduction_states_at_300_K_per_cm3": 3.5e+19, "conduction_bottom_at": "L", "distance_to_the_next_conduction_band_eV": 1.83, "hole_mass_mₑ": 3.6, "hole_masses_by_direction_mₑ": {"in the ab plane": 2.5, "along c": 28}, "hole_density_of_states_mass_mₑ": 6.8, "effective_density_of_valence_states_at_300_K_per_cm3": 4.4e+20, "valence_top_at": "A", "distance_to_the_next_valence_band_eV": 0.0}, "structure": {"cell": {"a": 4.826, "c": 5.748}, "sites": [["Na", "1a", 0, 0, 0], ["Li", "2d", "1/3", "2/3", 0.4475], ["Rh", "1b", 0, 0, 0.5], ["H", "6i", 0.1589, 0.8411, 0.6699]], "relaxed_in": "r²SCAN", "starting_structure": "a calculated one from the Alexandria database"}, "ground_state": {"method": "r²SCAN", "program": "dft", "energy_above_hull_meV_per_atom": 31, "magnetic_order": "none"}, "notes_on_the_results": {"notes": ["Two bands meet at the valence top, to within 5 meV."], "on_the_method": {"known_error": "We have no test on bands as narrow as its holes', whose masses depend strongly on the functional, and whose real carriers often hop as small polarons."}}, "run_times": {"this_property": ["r²SCAN single point with band energies, 2 runs (10 atoms, 100 k-points): 10 s (bands at 60 k-points) and 12 s (bands at 195 k-points) on 4 vCPUs (Intel Xeon).", "r²SCAN single point with band energies, 3 runs (10 atoms, 100 k-points): from 3 s (bands at 320 k-points) to 6 s (bands at 252 k-points) on 16 vCPUs, summing to 12 s.", "BoltzTraP2, band interpolation and Boltzmann transport (10 atoms, 4 bands, 467 irreducible k-points): 8 s on 4 vCPUs (AMD EPYC).", "Together these used 5.2 vCPU-minutes."]}}